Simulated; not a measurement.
{"formula": "Y2CoInC", "space_group": "P4/mmm", "property": "orbital make-up of the electronic states", "method": {"name": "r²SCAN, with Löwdin's projections of the states", "program": "our DFT code", "known_error": "In our tests on 61 crystals, our DFT code and VASP agreed within 0.05 eV on a centre and 1 point on a share nine times in ten, but another choice of orbitals often changes a share by 10 to 60% of itself, and typically moves a centre by 0.1 eV, or by 0.3 for an early metal's d and 0.7 for a metal's p."}, "notes": ["Our DFT code projects the states on free atoms' orbitals, made orthogonal by Löwdin's method, and our own script averages over energy, so counts and shares are approximate.", "A shell's centre is the mean energy of the middle 80% of its filled states, over all its element's atoms, and its marks are the means around their 10% and 90% points. Its count includes its share of the bonds, so a formally empty shell has one too.", "Energies are from the Fermi level, and states are counted down to −12 eV, or −17 for Y 4d, In 5s, In 5p and C 2p. A shell may have gaps between its marks, so its centre is a mean and needn't be a level. Weight in a distant band can pull a mark far out, and the centre too.", "Densities of states are of both spins, and are converged to about 5%, except beside narrow peaks and in dips. Those at the Fermi level are averaged over about 0.1 eV, so beside a steep edge they take in its tail.", "The rest of the states lies in shells that aren't named, such as most elements' outer s, or in no orbital, as between the atoms. Most metals' empty p shells aren't projected on, so their neighbours' counts and shares take in part of that weight.", "The d shell of Y is wide enough to take in part of the neighbours' states, so its weight in the filled states and at the Fermi level can be too high.", "These states are calculated without spin–orbit coupling, which would split In 5p.", "The remaining notes are on the crystal's structure and ground state.", "r²SCAN puts the magnetic metals Cr, Fe and Co too low in energy beside many of their compounds, so one that has been made can seem unstable, most of all where that element is among its competing phases.", "r²SCAN can give a metal moments that are too large, or that the real one lacks, and can choose the wrong order."], "values": {"filled_shells": {"Y 4d": {"electrons_per_atom": 2.1, "centre_eV": -2.56, "lower_mark_eV": null, "upper_mark_eV": -0.5}, "Co 3d": {"electrons_per_atom": 7.6, "centre_eV": -3.0, "lower_mark_eV": -4.9, "upper_mark_eV": -1.3}, "In 5s": {"electrons_per_atom": 1.2, "centre_eV": -6.08, "lower_mark_eV": -7.0, "upper_mark_eV": -3.5}, "In 5p": {"electrons_per_atom": 2.4, "centre_eV": -2.03, "lower_mark_eV": -4.4, "upper_mark_eV": -0.6}, "C 2p": {"electrons_per_atom": 3.4, "centre_eV": -3.45, "lower_mark_eV": -5.5, "upper_mark_eV": -1.6}}, "states_at_the_fermi_level_per_eV_per_atom": 0.51, "mean_states_per_eV_per_atom_in_ranges_from_the_fermi_level": {"−1.5 to 0 eV": 0.44, "−0.3 to 0 eV": 0.38, "0 to 0.3 eV": 0.6, "0 to 1.5 eV": 0.76}, "shares_at_the_fermi_level_percent": {"Y 4d": 48, "Co 3d": 27, "In 5p": 13, "C 2p": 6, "In 5s": 1, "the rest": 5}, "states_at_the_fermi_level_per_eV_per_atom_of_its_element": {"Y 4d": 0.61, "Co 3d": 0.69, "In 5s": 0.035, "In 5p": 0.33, "C 2p": 0.15}}, "structure": {"cell": {"a": 5.114, "c": 3.715}, "sites": [["Y", "2e", 0, 0.5, 0.5], ["Co", "1a", 0, 0, 0], ["In", "1c", 0.5, 0.5, 0], ["C", "1b", 0, 0, 0.5]], "relaxed_in": "r²SCAN", "starting_structure": "a calculated one from the Alexandria database"}, "ground_state": {"method": "r²SCAN", "program": "our DFT code", "energy_above_hull_meV_per_atom": 89, "magnetic_order": "antiferromagnetic"}, "notes_on_the_results": {"notes": ["Part of Y 4d lies far down, among the s bands, which pull its lower mark down to −7.2 eV, so that isn't given as a value.", "Within 1.5 eV of the Fermi level the density of states, per eV and atom and averaged over about 0.1 eV, is highest (1.03) at +1.45 eV. Within 1.5 eV of the Fermi level it is lowest (0.27) at −1.30 eV."]}, "run_times": {"this_property": ["Our DFT code, r²SCAN single point with density of states (10 atoms, 245 k-points, 1,521-point k-mesh for the density of states, spin-polarised): 35 s on 16 vCPUs (AMD EPYC)."]}}